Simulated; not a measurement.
{"material": "amorphous Ta₅₉Y₂₂Al₁₉ oxide", "nominal_atomic_percent": {"Al": 6.15, "O": 67.64, "Ta": 19.09, "Y": 7.12}, "how_its_cells_were_made": "The learned potential PET-MAD-S 1.6 cooled 6 melts of about 99 atoms (starting temperature 4000 to 4400 K) at 87 to 98 K/ps, with its pressure corrected to DFT's, to 45% of their starting temperature, and then to 300 K in a few ps. VASP, in r²SCAN+rVV10 without spin, then relaxed each glass's atoms and volume at 0 K. Springs kept the hot anions from pairing. So fast a quench leaves more disorder than a real glass has, and the composition may really crystallise or unmix.", "cell": "Number 4 of 6. One cell's values scatter about the glass's.", "atoms_in_the_cell": {"Al": 6, "O": 67, "Ta": 19, "Y": 7}, "structure": {"method": "A learned potential's quench, last relaxed in r²SCAN+rVV10 by our DFT code.", "cubic_cell_side_angstrom": 10.909, "positions_angstrom": {"Al": [[10.63, 7.32, 1.78], [1.89, 9.51, 1.97], [1.89, 5.5, 7.43], [3.08, 3.21, 8.49], [5.08, 9.69, 2.04], [9.0, 9.56, 6.31]], "O": [[3.15, 2.11, 3.55], [9.52, 10.28, 1.49], [6.4, 4.73, 0.66], [6.77, 2.13, 7.45], [3.51, 9.03, 2.16], [5.29, 0.3, 2.97], [9.39, 8.02, 2.92], [5.56, 10.01, 0.37], [2.62, 5.08, 2.42], [0.87, 6.03, 5.92], [3.74, 2.62, 6.95], [2.14, 2.9, 9.99], [4.06, 5.44, 0.11], [5.85, 5.43, 8.73], [5.17, 9.42, 5.59], [1.02, 8.34, 0.98], [9.85, 2.13, 2.86], [0.98, 0.93, 7.78], [6.34, 1.9, 1.03], [10.08, 5.64, 1.7], [9.35, 2.04, 7.93], [8.11, 0.49, 10.04], [7.96, 0.23, 3.41], [8.9, 5.77, 8.6], [9.89, 4.2, 6.63], [1.48, 3.72, 7.49], [3.68, 0.04, 7.69], [6.08, 10.83, 8.46], [7.34, 6.9, 1.36], [9.22, 10.16, 7.99], [3.18, 4.77, 5.1], [8.26, 6.18, 5.99], [5.46, 1.03, 5.35], [1.91, 0.38, 1.63], [8.87, 3.58, 1.0], [7.6, 8.66, 9.66], [4.06, 2.98, 1.03], [2.8, 7.63, 9.79], [0.67, 9.85, 3.27], [10.2, 10.21, 5.16], [6.23, 8.93, 3.15], [2.88, 7.47, 4.74], [5.29, 7.51, 10.58], [1.26, 5.61, 0.03], [5.55, 3.51, 3.49], [7.63, 10.81, 6.26], [5.92, 4.21, 6.05], [0.28, 1.93, 5.36], [2.28, 9.08, 6.74], [9.99, 7.42, 10.82], [5.42, 6.75, 5.44], [5.37, 6.09, 3.05], [10.65, 0.97, 10.64], [0.63, 9.13, 9.14], [8.22, 4.83, 3.61], [7.42, 3.36, 9.67], [4.95, 8.19, 8.17], [1.3, 2.91, 1.4], [3.07, 4.93, 8.81], [4.67, 2.53, 9.25], [2.45, 0.02, 9.99], [8.03, 8.97, 4.83], [0.62, 6.36, 8.4], [0.43, 4.22, 3.76], [3.34, 6.58, 7.27], [10.04, 8.05, 6.56], [0.79, 7.03, 3.31]], "Ta": [[9.59, 4.08, 2.71], [5.02, 1.32, 7.15], [0.01, 2.6, 6.98], [9.81, 6.16, 6.98], [7.98, 0.72, 8.17], [1.97, 10.36, 8.21], [9.45, 9.88, 3.36], [6.5, 10.41, 4.58], [5.86, 3.12, 10.61], [1.0, 7.38, 10.0], [1.47, 1.34, 0.05], [4.99, 4.95, 4.72], [5.59, 6.32, 1.2], [5.92, 9.24, 9.61], [2.45, 4.35, 0.67], [4.7, 2.12, 2.64], [1.68, 5.57, 4.06], [4.33, 6.43, 9.08], [4.07, 7.98, 6.1]], "Y": [[0.86, 8.49, 5.16], [7.44, 4.28, 7.57], [9.56, 9.63, 10.2], [7.46, 7.05, 3.86], [1.03, 1.66, 3.36], [8.58, 5.54, 10.85], [8.56, 1.38, 1.16]]}}, "density": {"method": "The volume that VASP's r²SCAN+rVV10 gave after the learned potential's quench.", "known_error": "It was 4% from the measured density (root mean square) in 45 oxide glasses and dense films.", "g_per_cm3": 6.77}, "thermal_conductivity": {"method": "Calculated by the harmonic theory of Allen and Feldman, in r²SCAN+rVV10 without spin, by our plane-wave PAW DFT code. That relaxed the cell's atoms again at its volume, to 0.003 eV/Å, and found its force constants by perturbation theory, at 500 eV and Γ. They were interpolated to 4×4×4 wavevectors, with the long-ranged forces of the Born charges. A mode's diffusivity sums its couplings to the others by the heat flux, and we gave that sum's delta function a Gaussian's standard deviation of 1.1 meV, which is four spacings of the lower half of the modes. The modes have Bose–Einstein statistics, and the structure is frozen at every temperature. Anharmonicity, the long free paths of sound waves, any electrons' heat and a film's interfaces are left out.", "known_error": "It usually reads low, and it failed its check on films. For about 55 bulk oxide glasses at room temperature, it gave a median 0.8 of the measured value, and 0.65 to 1.1 for eight in ten. About a quarter of those were measured as diffusivities, which we multiplied by our own heat capacities. For 19 oxide and nitride films the median was 0.8 too, but that range was 0.5 to 1.6, and it predicted the changes between one laboratory's films no better than assuming none. In–Zn and In–Ga–Zn oxides read 0.45 to 0.75, and no oxide of Hf or Zr could be checked. Other temperatures are nearly unchecked, and the cold values can be much lower still, as Si₃N₄'s was at 100 K.", "at_300_k_w_per_m_k": 0.754, "along_x_y_and_z_at_300_k_w_per_m_k": [0.717, 0.772, 0.774], "by_temperature_w_per_m_k": {"100 K": 0.383, "150 K": 0.523, "200 K": 0.625, "250 K": 0.699, "300 K": 0.754, "400 K": 0.826, "500 K": 0.867, "600 K": 0.893}}, "dielectric_response": {"method": "Perturbation theory in r²SCAN+rVV10 by our DFT code, on a shifted 2×2×2 mesh, with the ions' part from the harmonic modes at Γ. One soft mode can dominate that part in a cell.", "known_error": "These weren't themselves checked against measurements. In 356 oxide cells both constants were a median 2% above those of a method in VASP, whose static constant erred by about 25% against measured oxides. That one was 1.6 to 1.8 times too high for five of nine films with much La or Zr, and only 0.4 to 0.6 of the four highest measured constants, those of Nb₂O₅, SrTa₂O₆, LaLuO₃ and a bismuth borate.", "electronic_dielectric_constant": 3.99, "static_dielectric_constant": 18.1, "mean_born_charges_e": {"Al": 3.08, "O": -2.32, "Ta": 5.71, "Y": 4.07}}, "run_times": ["r²SCAN+rVV10 relaxation, perturbation theory with a field and Allen–Feldman sums in our DFT code (99 atoms): 345 s on 16 vCPUs (AMD EPYC)."]}